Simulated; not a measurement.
{"formula": "C15H15IN2O4", "space_group": "Cc", "property": "spin–orbit splittings at the band edges", "method": {"name": "r²SCAN with spin–orbit coupling", "program": "dft", "known_error": "In our tests on 11 semiconductors with no atom heavier than tellurium, r²SCAN's split-off energies were typically 5% under the measured ones (in Carrier and Wei, arXiv:cond-mat/0403409), while its gaps are usually too narrow, and its spin splittings have had only one test against measurement (Sakano et al., arXiv:1205.3005)."}, "notes": ["The bands, and so the gap, were made self-consistent with spin–orbit coupling, with no atom moved.", "Coordinates of k are in the reciprocal axes of the conventional cell.", "The remaining notes are on the crystal's structure and ground state.", "In a crystal of molecules, the gap in r²SCAN+rVV10 was typically 35 to 45% narrower than by G₀W₀ in our tests."], "values": {"r²SCAN_gap_without_the_coupling_eV": 2.61, "r²SCAN_gap_with_the_coupling_eV": 2.59, "valence_top_at": "near k = (0.83, 0, −0.08)", "conduction_bottom_at": "Γ", "valence_spin_splitting_meV": 1, "conduction_spin_splitting_meV": 0, "conduction_spin_splitting_coefficient_α_eV_Å": "under 0.05"}, "structure": {"cell": {"a": 10.084, "b": 12.04, "c": 12.889, "beta": 102.81}, "sites": [["C", "4a", 0, 0.0119, 0], ["C", "4a", 0.0266, 0.3732, 0.8907], ["C", "4a", 0.0496, 0.0541, 0.8281], ["C", "4a", 0.1311, 0.0452, 0.0491], ["C", "4a", 0.1506, 0.3423, 0.5501], ["C", "4a", 0.1504, 0.2581, 0.2183], ["C", "4a", 0.1619, 0.2125, 0.3197], ["C", "4a", 0.1786, 0.088, 0.8787], ["C", "4a", 0.2204, 0.0829, 0.9892], ["C", "4a", 0.2664, 0.269, 0.1762], ["C", "4a", 0.2862, 0.1743, 0.376], ["C", "4a", 0.3256, 0.478, 0.8326], ["C", "4a", 0.3894, 0.2275, 0.2316], ["C", "4a", 0.4009, 0.1778, 0.3316], ["C", "4a", 0.4582, 0.4844, 0.3876], ["H", "4a", 0.0165, 0.0554, 0.7422], ["H", "4a", 0.0294, 0.3184, 0.0931], ["H", "4a", 0.1048, 0.2606, 0.5549], ["H", "4a", 0.0781, 0.4893, 0.5703], ["H", "4a", 0.0717, 0.2052, 0.3516], ["H", "4a", 0.0971, 0.4047, 0.752], ["H", "4a", 0.1627, 0.0412, 0.135], ["H", "4a", 0.1314, 0.3675, 0.4668], ["H", "4a", 0.2606, 0.3358, 0.5813], ["H", "4a", 0.2575, 0.3068, 0.0988], ["H", "4a", 0.2946, 0.137, 0.4537], ["H", "4a", 0.3006, 0.4783, 0.7457], ["H", "4a", 0.3227, 0.1068, 0.0288], ["H", "4a", 0.3287, 0.4558, 0.0116], ["H", "4a", 0.4776, 0.2353, 0.197], ["O", "4a", 0.0261, 0.2881, 0.164], ["O", "4a", 0.0493, 0.3902, 0.9889], ["O", "4a", 0.0909, 0.4199, 0.6103], ["O", "4a", 0.4169, 0.4755, 0.0611], ["N", "4a", 0.1185, 0.4044, 0.834], ["N", "4a", 0.2404, 0.4436, 0.8872], ["I", "4a", 0.3161, 0.1432, 0.7891]], "relaxed_in": "r²SCAN+rVV10", "starting_structure": "a measured one from the Crystallography Open Database"}, "ground_state": {"method": "r²SCAN+rVV10", "program": "dft", "energy_above_hull_meV_per_atom": 256, "magnetic_order": "none"}, "notes_on_the_results": {"notes": ["Without the coupling, neither edge is a threefold level that lies clear of the other bands, so no split-off energy is given.", "Spins at the valence edge: the band's two branches lie 1.4 meV apart. The edge lies 0.123 Å⁻¹ from the zone-boundary point k = (0, 1, 0), where time reversal makes them meet, and 2.7 meV higher than the band there. That is more than the splitting, so the edge has been moved by something else, and no linear coefficient describes it.", "Spins at the conduction edge: the band's two branches lie within 1 meV of each other. Near Γ they have no splitting that is linear in k, or one with a coefficient under 0.05 eV Å.", "The remaining notes are on the crystal's structure and ground state.", "Its volume ends 6% smaller than in the measured structure from which it began. The calculation leaves out thermal and zero-point expansion."]}, "run_times": {"this_property": ["r²SCAN single point, 2 runs (74 atoms): 8 s (18 k-points) and 43 s (60 k-points) on 16 vCPUs.", "r²SCAN single point with band energies, 2 runs (74 atoms, 18 k-points): 25 s (bands at 10 k-points) and 64 s (bands at 53 k-points) on 16 vCPUs (Intel Xeon).", "r²SCAN+SOC single point with band energies (74 atoms, 18 k-points, with a search for the band edges over many further k-points): 4.8 min on 16 vCPUs (Intel Xeon).", "Together these used 1.9 vCPU-hours."]}}